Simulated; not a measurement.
{"formula": "Sc2(CN2)3", "space_group": "R-3c", "property": "point defect", "of": {"defect": "Si on N's site"}, "method": {"name": "HSE06 supercell at one k-point, with the atoms held where r²SCAN left them after a search in PBEsol, and corrected for its size", "program": "VASP 6.6.1, with our DFT code for the band gap and the permittivities, and pydefect 0.10.1 for the correction"}, "notes": ["Charges from +3 to −1 were calculated, in a supercell of 66 atoms whose images lie 10.2 Å apart. There, at one mean-value k-point, away from Γ, VASP relaxed 14 defect structures with PBEsol, and then, with r²SCAN, the best at each charge that the defect held. A relaxation stops, often at its first step in the second functional, once it is predicted to gain under 4 meV more in the first or 8 meV in the second, and that gain is counted. One that runs out of steps may have up to 50 meV left. The size correction (after Kumagai and Oba) uses a static permittivity of 7.6 to 18.4 by axis.", "The remaining notes are on the crystal's structure and ground state.", "The gap in r²SCAN is typically 20 to 30% too narrow, by our tests."], "caution": "Some of these results are doubtful; see the notes after them.", "values": {"host_band_gap_eV": 4.67, "stable_charges": [3, 1, 0, -1], "further_charges_may_be_stable": true, "transition_levels": [{"charges": "+3/+1", "above_valence_band_eV": 2.4, "below_conduction_band_eV": 2.27}, {"charges": "+1/0", "above_valence_band_eV": 2.81, "below_conduction_band_eV": 1.86}, {"charges": "0/-1", "above_valence_band_eV": 3.07, "below_conduction_band_eV": 1.6}]}, "structure": {"cell": {"a": 5.958, "c": 28.96}, "sites": [["Sc", "12c", 0, 0, 0.1649], ["C", "18e", 0.3026, 0, 0.25], ["N", "36f", 0.0011, 0.4021, 0.957]], "relaxed_in": "r²SCAN", "starting_structure": "a calculated one from the Materials Project"}, "ground_state": {"method": "r²SCAN", "program": "our DFT code", "energy_above_hull_meV_per_atom": 0, "magnetic_order": "none"}, "notes_on_the_results": {"notes": ["VASP then ran HSE06 on five of the defect's structures and on the perfect cell, with the atoms held. Those are the states that were stable in r²SCAN or might become so, and the hybrid hasn't tested any other charge. The valence-band top is the perfect cell's highest level, moved by r²SCAN's step from its k-point to the true top, and the gap of 4.7 eV is HSE06's by our DFT code.", "As the Fermi level rises through the gap, the defect's charge goes from +3 to +1, then 0, then −1. (+3/+1) lies 2.40 eV above the valence-band top and 2.27 eV below the conduction-band bottom. It takes more than one electron at once (negative U), and there the charge +2 lies 0.60 eV higher. (+1/0) lies 2.81 eV above the valence-band top and 1.86 eV below the conduction-band bottom. (0/−1) lies 3.07 eV above the valence-band top and 1.60 eV below the conduction-band bottom.", "Counting from the valence-band top, the study from r²SCAN's energies, in the same gap, has (+3/+1) at 2.30 eV; (+1/0) at 2.63 eV; (0/−1) at 2.92 eV.", "At a charge of −1, it has 1 C at 1.72 Å, where N had 1 C at 1.22 Å, and lies 1.4 Å off the site. At a charge of 0, with one unpaired electron and 57% of the atoms' spin on one Si and one N, it has 1 C at 1.75 Å, where N had 1 C at 1.22 Å, and lies 1.4 Å off the site. At a charge of +1, it has 1 C at 1.79 Å and 1 N at 1.99 Å, where N had 1 C at 1.22 Å, and lies 1.4 Å off the site. At a charge of +3, it has 3 N at 1.90 to 1.93 Å, where N had 1 C at 1.22 Å (of which 1 C is now 3.22 Å away), and lies 2.8 Å off the site, and 2 N atoms have moved 0.5 to 0.7 Å off their sites.", "No charge more positive than +3 was calculated, though it may reach one, so a level may be missing. At a charge of +3 it has moved so far that it is really an interstitial beside a vacancy. Only the nearest neighbours are listed, so longer bonds may be left out.", "HSE06 often makes so wide a gap too narrow, by a few tenths of an eV or, in the widest, by over 2 eV, so levels may lie further from one edge or both than is given, and one just inside the true gap may be missed."], "on_the_method": {"known_error": "Only two deep acceptors' levels were checked, which were 0.06 and 0.13 eV deeper than measured."}}, "run_times": {"this_property": ["Our DFT code, r²SCAN single point (22 atoms, 32 k-points): 6 s on 4 vCPUs (AMD EPYC 9R45).", "Our DFT code, HSE06 single point with band energies (22 atoms, 25 k-points, bands at 6 k-points): 93 s on 16 vCPUs (AMD EPYC).", "Our DFT code, r²SCAN single point with band energies (22 atoms, 64 k-points, bands at 4 k-points): 9 s on 4 vCPUs (AMD EPYC).", "Our DFT code, r²SCAN DFPT Γ-point phonons, permittivity and Born charges with their ground state (22 atoms, 32 k-points, further k-points of its own for the field's response): 82 s on 4 vCPUs (Intel Xeon 6975P-C).", "pydefect, finite-size charge corrections, 19 runs: 2 to 4 s each on 4 vCPUs (AMD EPYC), summing to 57 s.", "Its runs, timed or not, include those on the perfect crystal, and the semilocal search for the defect's structures."]}}